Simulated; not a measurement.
{"formula": "CsTlMoCl6", "space_group": "P312", "property": "magnetocrystalline anisotropy and orbital moments", "method": {"name": "r²SCAN with spin–orbit coupling, in the projected form, by second variation, and then self-consistently", "program": "dft", "known_error": "Our tests hardly cover such a crystal, and so don't give its error. r²SCAN has no unique form for spins that can tilt. On 60 random magnets with small cells, in the DFT code but with older PAW data and coarser k-meshes, the spin–orbit part in its multicollinear form, which we trust less, differed from the projected form's by a median of 21%, and had the other sign for 6."}, "notes": ["These values belong to the calculated collinear order, which may well not be the real one, and another order would have others.", "In the calculated order, spins are opposed in all of the Mo–Mo pairs at 6.47 Å and in none at 7.53 Å. The real crystal's pattern can be another.", "With 4d and 5d ions we have set three insulators against measurements, whose sizes are uncertain by a factor of two or three. For SrRu₂O₆ and NaOsO₃ r²SCAN gave the measured easy axis, but a smaller size, by up to about five times, or fifteen with canting left out. For (NH₄)₂ReF₆, with rubidium standing in for its ammonium, it gave about twice the size that a powder's susceptibility suggests, and the other sign.", "The anisotropy is for 0 K, and includes the dipolar energy. We haven't tested the orbital moments against measurements.", "The remaining notes are on the crystal's structure and ground state.", "r²SCAN+U+rVV10 can choose the wrong magnetic order, or give one to a crystal that really has none."], "caution": "Some of these results are doubtful; see the notes after them.", "structure": {"cell": {"a": 7.532, "c": 6.469}, "sites": [["Cs", "1a", 0, 0, 0], ["Tl", "1d", "1/3", "2/3", 0.5], ["Mo", "1f", "2/3", "1/3", 0.5], ["Cl", "6l", 0.4109, 0.0708, 0.7163]], "relaxed_in": "r²SCAN+U+rVV10 (U = 2.7 eV on Mo)", "starting_structure": "a calculated one from the Alexandria database"}, "values": {"anisotropy_constant_MJ_per_m3": -0.18, "anisotropy_energy_meV_per_magnetic_atom": -0.36, "easy_plane_at_right_angles_to": "c", "direction_is_clear_of_the_known_error": null, "orbital_moments_μB": {"spins along c": {"Tl": 0.005, "Mo": -0.106}, "spins along [1 −1 0]": {"Tl": 0.003, "Mo": -0.112}}}, "ground_state": {"method": "r²SCAN+U+rVV10", "program": "dft", "energy_above_hull_meV_per_atom": 115, "magnetic_order": "antiferromagnetic", "kind_of_order_is_decided_in_this_method": false}, "notes_on_the_results": {"notes": ["These values may be far off, even in sign, since it is an insulator whose Mo has 2 of one spin's d orbitals, and none of the other's, over 80% full.", "Spin–orbit coupling is added to the collinear state by second variation, and then self-consistently. In r²SCAN the spin moments within atomic spheres are Tl ±0.03, Mo ±1.50 μB. This calculation leaves out the U, so its moments and gap differ from the ground state's. Without spin–orbit coupling, and on a rough k-mesh, the gap is about 0.2 eV. With the coupling, the narrowest in the self-consistent runs is 0.15 eV.", "The spins come out lying in the plane at right angles to c. Along c they cost 0.364 meV per magnetic atom more, so K = −0.183 MJ/m³, to within about 0.033 from the k-points and their smearing.", "In meV per magnetic atom, the energy along [1 −1 0] less that along c is made of −0.243 from spin–orbit coupling in second variation, −0.116 from making it self-consistent and −0.005 from the dipolar fields between the atoms (without a sample's shape). Half the change in each element's spin–orbit energy is Cs +0.014, Tl −0.023, Mo −0.231, Cl +0.016. That splits what two elements cause together equally between them, and would add up to the first part if second order were exact.", "Orbital moments are means over a site's atoms, projected on orthogonalised (Löwdin) atomic orbitals, in second variation, and positive where parallel to the atom's spin.", "The dipolar part is summed over the spin density of the run without spin–orbit coupling. It leaves out each atom's field on itself, taking an atom to be all the points that lie nearest to it.", "In its projected form, r²SCAN sees the spin density only along the direction that is being tested, so a tilt of the spins away from that direction has no exchange field.", "The finest k-mesh has 192 points, with a smearing of 0.05 eV. The directions are compared by their free energies at that smearing. The PAW data and the cutoff, of 495 eV, are the defaults of the DFT code.", "The remaining notes are on the crystal's structure and ground state.", "The magnetic order is undecided, since the lowest states are too close to rank with confidence.", "The gap depends on the order: in r²SCAN+U+rVV10 and on the same k-points, another state, with a net moment of 2.0 μB per formula unit, has a gap that is 0.14 eV narrower.", "The gap in r²SCAN+U+rVV10 may be too narrow, but a U on Mo or W can also open a gap in a crystal that is really a metal."]}, "run_times": {"this_property": ["r²SCAN single point (18 atoms, 24 k-points, spin-polarised): 10 s on 16 vCPUs (Intel Xeon).", "NumPy and SciPy, dipolar sum over the spin density: 8 s on 16 vCPUs (Intel Xeon).", "r²SCAN single point with force-theorem magnetic anisotropy, continued from the converged state, 2 runs (18 atoms, 24 k-points, spin-polarised): 26 s and 76 s (192-point k-mesh for the non-self-consistent bands) on 16 vCPUs (Intel Xeon).", "r²SCAN+SOC single point, 2 runs (18 atoms, 192 k-points, non-collinear): 68 s to 2.2 min each on 16 vCPUs (Intel Xeon).", "Together these used 86 vCPU-minutes."]}}